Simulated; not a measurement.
{"formula": "La2GeI2", "space_group": "R-3m", "property": "point defect", "of": {"defect": "Te on I's site"}, "method": {"name": "r²SCAN+rVV10 supercell at one k-point, searched from several starting structures in PBEsol, corrected for its size, and set against HSE06's band edges", "program": "VASP 6.6.1, with our DFT code for the band edges and the permittivity, and pydefect 0.10.1 for the correction", "known_error": "Twenty-four acceptors' levels were 0.26 eV from measured ones on average, and mostly too deep; formation energies were 0.5 eV off for Schottky and Frenkel pairs, nearly all in halides, and a like calculation of neutral oxygen vacancies was 0.8 eV off."}, "notes": ["Charges from +1 to −1 were calculated, in a supercell of 50 atoms whose images lie 11.8 Å apart. There, at one mean-value k-point, away from Γ, VASP relaxed eight defect structures with PBEsol, and then, with r²SCAN+rVV10, the best at each charge that the defect held. A relaxation stops, often at its first step in the second functional, once it is predicted to gain under 4 meV more in the first or 8 meV in the second, and that gain is counted. One that runs out of steps may have up to 50 meV left. The size correction (after Kumagai and Oba) uses a static permittivity of 7 to 35 by axis.", "I₂ is taken as no richer than at 1000 K and 1 bar, and all else is at 0 K.", "Only the nearest neighbours are listed, so longer bonds may be left out."], "caution": "Some of these results are doubtful; see the notes after them.", "structure": {"cell": {"a": 4.47, "c": 32.493}, "sites": [["La", "6c", 0, 0, 0.3851], ["Ge", "3a", 0, 0, 0], ["I", "6c", 0, 0, 0.2183]], "relaxed_in": "r²SCAN+rVV10", "starting_structure": "a measured one from the Crystallography Open Database"}, "values": {"host_band_gap_eV": 0.7, "stable_charges": [0, -1], "transition_levels": [{"charges": "0/-1", "above_valence_band_eV": 0.05, "below_conduction_band_eV": 0.65, "kind": "shallow acceptor"}], "formation_energy_with_fermi_level_at_valence_band_top_eV": {"0": 1.66, "-1": 1.71}, "formation_energy_with_fermi_level_in_mid_gap_eV": 1.36, "growth_for_these_energies": {"favours_the_defect": "most", "chemical_potentials_from_elements_at_0_K_eV": {"Te": -2.14, "I": -1.77}, "in_equilibrium_with": ["solid LaI₃ from the Materials Project", "solid La₅Ge₅I₃ (structure by analogy)", "solid La₃GeTe₂ from Alexandria"]}}, "ground_state": {"method": "r²SCAN+rVV10", "program": "our DFT code", "energy_above_hull_meV_per_atom": 0, "magnetic_order": "none"}, "notes_on_the_results": {"notes": ["Aligned by the mean electrostatic potential, HSE06's valence-band top lies 0.10 eV below r²SCAN+rVV10's, and its conduction-band bottom 0.02 eV above r²SCAN+rVV10's, whose gap is 0.58 eV with the supercell's settings. These values leave out spin–orbit coupling, which narrows the ground state's gap by 0.08 eV. Unless it is said below, a deep level stays put while those edges move, so its depth changes by that edge's shift.", "The level (0/−1) is shallow: no deeper state of its hole was found by a search that began in PBEsol, and a hydrogen-like model with a calculated band mass of 1.5 free-electron masses binds it by roughly 0.05 eV.", "At a charge of −1, it has 3 La at 3.15 Å, where I had 3 La at 3.30 Å.", "Much of the conduction-band bottom lies on La, whose 4f levels r²SCAN+rVV10 misplaces, so the defect's levels are less sure than usual.", "The remaining notes are on the crystal's structure and ground state.", "At its size, the gap in r²SCAN+rVV10 is typically 20 to 40% too narrow, by our tests, and can be under half the real one."]}, "run_times": {"this_property": ["Our DFT code, r²SCAN single point, 2 runs (5 atoms): 6 s (50 k-points) and 8 s (338 k-points) on 4 vCPUs (AMD EPYC).", "Our DFT code, r²SCAN single point with band energies, 2 runs (5 atoms, 121 k-points): 9 s (bands at 95 k-points) and 9 s (bands at 34 k-points) on 4 vCPUs (AMD EPYC).", "Our DFT code, HSE06 single point with band energies (5 atoms, 100 k-points, bands at 3 k-points): 80 s on 16 vCPUs (Intel Xeon).", "Our DFT code, r²SCAN single point with band energies (5 atoms, 98 k-points, bands at 4 k-points): 9 s on 4 vCPUs (Intel Xeon).", "Our DFT code, r²SCAN DFPT Γ-point phonons, permittivity and Born charges with their ground state (5 atoms, 338 k-points, further k-points of its own for the field's response): 88 s on 16 vCPUs (Intel Xeon).", "pydefect, finite-size charge corrections, 7 runs: 2 to 3 s each on 4 vCPUs (AMD EPYC), summing to 15 s.", "Its runs, timed or not, include those on the perfect crystal, and any on an element, but not those behind its hull of competing phases."]}}